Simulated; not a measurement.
{"formula": "BaPt2P3", "space_group": "P2_1/c", "property": "lattice thermal conductivity", "of": {"temperature_K": 600}, "method": {"name": "the phonons' Boltzmann equation with three-phonon, four-phonon and isotope scattering, and wave-like tunnelling between branches, on forces from r²SCAN", "program": "The DFT code, phono3py 4.13 and FourPhonon 1.3, with our own scripts for the force constants", "known_error": "In our test of r²SCAN near 300 K on 44 crystals that are bonded in three dimensions, it lay typically 13% above single crystals' measured values and 50% above polycrystals', and one in ten was off by a factor of 2."}, "notes": ["The crystal is taken as perfectly ordered, and any mixing of its elements on one kind of site, as in a solid solution, would usually lower the conductivity, and greatly if their masses differ widely.", "The conductivity is a mean over directions, for the perfect lattice as it is at 0 K, whether or not that survives to this temperature.", "The force constants were fitted to the forces in 70 randomly displaced supercells, with Born charges found by perturbation theory with r²SCAN.", "The strongest bonds set the cubic forces' share, which says little of a loosely held atom.", "The carriers' medians are weighted by the heat that each mode carries, and that of the free path needn't be the product of the other two. These medians follow whichever modes still carry the heat, so more scattering can raise them.", "Branches are counted from the lowest at each wavevector.", "The phonons' mesh has 225 wavevectors, and a listed mode's share of the heat is that of all its equivalent wavevectors together. The modes nearest Γ also stand for the longer waves that the mesh misses, so their shares, and those of the lowest frequencies, depend on the mesh.", "Tunnelling between branches is in the conductivity, and is left out of the shares of the heat and of the medians.", "An element's sites are numbered in the order in which the structure lists them.", "Wavevectors q are in the reciprocal axes of the conventional cell.", "The values leave out spin–orbit coupling."], "caution": "The crystal's structure or ground state is in some doubt; see the notes after the results.", "values": {"conductivity_W_per_m_K": 1.4, "conductivity_by_axis_W_per_m_K": {"a": 1.5, "b": 1.4, "c": 1.1}, "principal_conductivities_W_per_m_K": [1.0, 1.4, 1.8], "isotopically_pure_conductivity_W_per_m_K": 1.4, "conductivity_in_100_nm_grains_W_per_m_K": 1.1, "conductivity_by_axis_within_one_100_nm_grain_W_per_m_K": {"a": 1.1, "b": 1.2, "c": 0.8}, "frequency_below_which_heat_is_carried_in_100_nm_grains_cm-1": {"50%": 72, "90%": 190}, "percent_of_heat_by_the_lowest_three_branches_in_100_nm_grains": 34, "lattice_thermal_diffusivity_mm2_per_s": 0.78, "isochoric_heat_capacity_MJ_per_m3_K": 1.77, "heat_carriers": {"median_free_path_nm": 7.4, "median_speed_km_per_s": 1.8, "median_lifetime_ps": 4.5, "percent_of_heat_capacity_that_carries_half_the_heat": 0.94}, "frequency_below_which_heat_is_carried_cm-1": {"50%": 42, "90%": 148}, "percent_of_heat_by_frequency_cm-1": {"0 to 50": 53, "50 to 100": 19, "100 to 150": 19, "150 to 200": 2, "200 to 250": 1, "250 to 300": 1, "300 to 350": 0, "350 to 400": 1, "over 400": 4}, "percent_of_heat_by_branch": {"1": 24, "2": 17, "3": 7, "4": 0, "5": 1, "6": 1, "7 to 72": 49}, "modes_that_carry_the_most_heat": [{"branch": 3, "at": "q = (0, 0, 1/5)", "equivalent_wavevectors": 2, "frequency_cm-1": 22, "speed_km_per_s": 4.0, "lifetime_ps": 42, "percent_of_heat": 5.7}, {"branch": 2, "at": "q = (1/5, 0, −1/5)", "equivalent_wavevectors": 2, "frequency_cm-1": 23, "speed_km_per_s": 3.5, "lifetime_ps": 31, "percent_of_heat": 4.5}, {"branch": 1, "at": "q = (0, 1/9, 1/5)", "equivalent_wavevectors": 4, "frequency_cm-1": 20, "speed_km_per_s": 3.4, "lifetime_ps": 22, "percent_of_heat": 4.2}, {"branch": 1, "at": "q = (1/5, 0, −1/5)", "equivalent_wavevectors": 2, "frequency_cm-1": 13, "speed_km_per_s": 2.4, "lifetime_ps": 58, "percent_of_heat": 4.1}, {"branch": 2, "at": "q = (0, 1/9, 1/5)", "equivalent_wavevectors": 4, "frequency_cm-1": 23, "speed_km_per_s": 2.5, "lifetime_ps": 34, "percent_of_heat": 3.7}, {"branch": 2, "at": "q = (0, 0, 1/5)", "equivalent_wavevectors": 2, "frequency_cm-1": 18, "speed_km_per_s": 2.9, "lifetime_ps": 38, "percent_of_heat": 2.8}, {"branch": 1, "at": "q = (1/5, 0, 0)", "equivalent_wavevectors": 2, "frequency_cm-1": 17, "speed_km_per_s": 3.0, "lifetime_ps": 23, "percent_of_heat": 2.6}, {"branch": 2, "at": "q = (0, 1/9, 0)", "equivalent_wavevectors": 2, "frequency_cm-1": 19, "speed_km_per_s": 2.9, "lifetime_ps": 30, "percent_of_heat": 2.4}], "heat_capacity_weighted_anharmonic_linewidth_percent_of_frequency": 3.5, "cubic_forces_at_classical_thermal_displacements_percent_of_harmonic": 22, "four_phonon_percent_of_heat_carrying_phonons_scattering": 13, "tunnelling_percent_of_conductivity": 16}, "structure": {"cell": {"a": 8.365, "b": 5.802, "c": 11.7, "beta": 106.78}, "sites": [["Ba", "4e", 0.2403, 0.0861, 0.3521], ["Pt", "2a", 0, 0, 0], ["Pt", "2b", 0.5, 0, 0], ["Pt", "4e", 0.3384, 0.5161, 0.1613], ["P", "4e", 0.0693, 0.1207, 0.5699], ["P", "4e", 0.2757, 0.6158, 0.5829], ["P", "4e", 0.4551, 0.1522, 0.1746]], "relaxed_in": "r²SCAN", "starting_structure": "a calculated one from the Materials Project"}, "ground_state": {"method": "r²SCAN", "program": "dft", "energy_above_hull_meV_per_atom": 0, "magnetic_order": "none"}, "notes_on_the_results": {"notes": ["The direction of the lowest principal value lies 21° from c.", "The conductivity would be 16% higher without four-phonon scattering, and unchanged in the relaxation-time approximation.", "Our own correction for the longest sound waves, which phono3py's mesh samples poorly, gives 13% of the conductivity.", "The grains' walls are taken to scatter every phonon. The conductivity in grains includes 0.22 W/(m K) of tunnelling, which was calculated again with the walls' scattering added to the modes' widths. The values by axis within one grain include tunnelling.", "Tunnelling isn't calculated again for the mean values without four-phonon scattering and with one isotope of each element, but is held at 0.22 W/(m K).", "By the fitted force constants, the lowest optical mode at Γ is 33 cm⁻¹, with 63% of its kinetic energy on Ba and 34% on Pt (24% on Pt2); and the lowest mode of the waves that double the cell, at q = (1/2, 0, 0), is 28 cm⁻¹, with 66% of its kinetic energy on Ba and 28% on Pt (15% on Pt2 and 13% on Pt3). Under 40 cm⁻¹ the fit can be off by tens of cm⁻¹, and can hide a weak instability. A mode can be low because its atoms are heavy, so these shares needn't show which atom is held most loosely.", "A separate calculation of its harmonic spectrum, by frozen waves, found no imaginary mode at its own wavevectors.", "The remaining notes are on the crystal's structure and ground state.", "In r²SCAN, a gap as narrow as this crystal's is often half the real one, or less."]}, "run_times": {"this_property": ["Drawing of randomly displaced supercells: 3 s on 4 vCPUs (AMD EPYC).", "r²SCAN single point, 74 runs: from 29 s (72 atoms, 12 k-points) to 2.3 min (120 atoms, 18 k-points) on 16 vCPUs (AMD EPYC), summing to 81 min.", "r²SCAN DFPT permittivity and Born charges with their ground state (24 atoms, 80 k-points, further k-points of its own for the field's response): 6.3 min on 16 vCPUs (AMD EPYC).", "phono3py and FourPhonon, phonon Boltzmann transport with three-phonon scattering and randomly sampled four-phonon processes, after a fit of force constants to given forces (24 atoms, 225 three-phonon q-points): 5.7 min on 16 vCPUs (AMD EPYC).", "Together these used 25 vCPU-hours."]}}